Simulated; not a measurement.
{"material": "amorphous Al₀.₈Si₀.₂O₀.₉₇N₀.₄₂ on GaN", "family": "amorphous insulators on GaN and silicon carbide", "design": {"channel": "GaN", "host": "Al", "guest": "Si", "share": 0.2, "nitrogen": 0.3}, "what": "one periodic stack of amorphous Al₀.₈Si₀.₂O₀.₉₇N₀.₄₂ and GaN(0001), with two interfaces", "formula": "Al46Ga120H18N146O61Si11", "method": "Quenched from the melt with the learned potential PET-MAD, and partly relaxed in r²SCAN with the channel's inner planes held. The barriers use this stack's line-up, HSE06 edges for the channel, and dielectric-dependent PBE0 edges for the vibrating glass. The channel is two mirrored halves, whose backs are capped with hydrogen and face each other across a gap.", "check_against_measurements": {"summary": "Barriers for holes were compared with 18 photoemission values from three groups, mostly of simple oxides on GaN. A change of insulator within one group's values was 0.63 eV off, against 1.03 eV for predicting no change, but among the metal oxides alone it was hardly better than predicting no change. Barriers for electrons failed the same check (1.6 eV off, no better than no change), and oxynitrides, the interface's own dipole and the other properties are unchecked.", "properties": {"barrier for holes": {"bar": "missed, with an error in a change of 0.63 eV, where 0.5 was allowed and predicting no change gives 1.03", "least_change_taken_as_resolved": "0.65 eV"}}, "failed": {"barrier for electrons": "an error in a change of 1.63 eV, against a bar of 0.50 and 1.60 for predicting no change"}}, "known_limit": "Against 12 measured cases on GaN and SiC, ten of this method's conduction edges were within about 0.8 eV, as often high as low. MgO's was about 3 eV too low, and that of an oxide of Al and Ti 1.5 eV too high. So a change in the barrier for electrons between insulators was no better than predicting none.", "caveats": ["By our own rule, a cell is partly crystallised if its cations' strongest Bragg peak is over half a perfect crystal's. Glassy ones have 0.15 to 0.4 of it, and some lie between.", "The hybrid's gaps of these glasses can miss those of real films by about 2 eV either way. Silica's is 9.9 eV against a measured 8.9 (Afanas'ev and Stesmans, 2000), and MgO's barriers on GaN are 2.3 eV for holes and 0.1 for electrons, against a measured 1.2 and 2.8 (Supardan and colleagues, 2019)."], "against_photoemission": "This very pair wasn't compared. In the check's Al₂O₃ on GaN, the insulator's conduction edge over the channel's valence edge is 0.13 eV above the median of 3 series of measurements (whose values span 0.8 eV), and the barrier for holes is within 0.1 eV of the median of 2 series of measurements (whose values span 0.8 eV). Nitrogen moves the valence edge, and this design may miss by another amount.", "quench_ps": 13.8, "partly_crystallised": false, "strongest_bragg_peak_of_the_cations": 0.287, "barriers_ev": {"electrons": 1.919, "holes": 0.834}, "r2scan_gap_at_one_k_point_ev": 1.241, "largest_force_left_ev_angstrom": 0.095, "structure_from_learned_potential": {"lattice_angstrom": [[9.567, 5.524, 0.0], [-9.567, 5.524, 0.0], [0.0, 0.0, 45.989]], "sites_fractional": [["Ga", 0.006, 0.5013, 0.6094], ["Ga", 0.1711, 0.8303, 0.6099], ["Ga", 0.0122, 0.9975, 0.6133], ["Ga", 0.1763, 0.3323, 0.6095], ["Ga", 0.3375, 0.6688, 0.611], ["Ga", 0.3411, 0.1692, 0.6106], ["Ga", 0.5055, 0.5072, 0.6098], ["Ga", 0.6735, 0.8408, 0.6115], ["Ga", 0.5108, 0.0038, 0.6103], ["Ga", 0.671, 0.3362, 0.6079], ["Ga", 0.8365, 0.6694, 0.6076], ["Ga", 0.8483, 0.1719, 0.6133], ["N", 0.1703, 0.6656, 0.5955], ["N", 0.3393, 0.9995, 0.5977], ["N", 0.1735, 0.1652, 0.596], ["N", 0.3373, 0.5017, 0.5959], ["N", 0.5017, 0.8358, 0.5956], ["N", 0.5052, 0.3381, 0.5953], ["N", 0.6716, 0.6724, 0.5956], ["N", 0.8466, 0.0051, 0.5977], ["N", 0.6789, 0.1712, 0.5968], ["N", 0.8391, 0.5012, 0.5961], ["N", 0.0059, 0.8308, 0.5955], ["N", 0.0093, 0.3361, 0.597], ["Ga", 0.1676, 0.6667, 0.5535], ["Ga", 0.3342, 0.9998, 0.5542], ["Ga", 0.1669, 0.1656, 0.5539], ["Ga", 0.3337, 0.5004, 0.5537], ["Ga", 0.5, 0.8334, 0.5538], ["Ga", 0.4999, 0.334, 0.5534], ["Ga", 0.6667, 0.6679, 0.5534], ["Ga", 0.8354, 0.0006, 0.555], ["Ga", 0.6687, 0.1666, 0.5539], ["Ga", 0.8344, 0.5003, 0.5532], ["Ga", 0.0011, 0.834, 0.5535], ["Ga", 0.0007, 0.3328, 0.554], ["N", 0.0, 0.5, 0.5397], ["N", 0.1667, 0.8333, 0.5397], ["N", 0.0, 0.0, 0.5397], ["N", 0.1667, 0.3333, 0.5397], ["N", 0.3333, 0.6667, 0.5397], ["N", 0.3333, 0.1667, 0.5397], ["N", 0.5, 0.5, 0.5397], ["N", 0.6667, 0.8333, 0.5397], ["N", 0.5, 0.0, 0.5397], ["N", 0.6667, 0.3333, 0.5397], ["N", 0.8333, 0.6667, 0.5397], ["N", 0.8333, 0.1667, 0.5397], ["Ga", 0.0, 0.5, 0.4971], ["Ga", 0.1667, 0.8333, 0.4971], ["Ga", 0.0, 0.0, 0.4971], ["Ga", 0.1667, 0.3333, 0.4971], ["Ga", 0.3333, 0.6667, 0.4971], ["Ga", 0.3333, 0.1667, 0.4971], ["Ga", 0.5, 0.5, 0.4971], ["Ga", 0.6667, 0.8333, 0.4971], ["Ga", 0.5, 0.0, 0.4971], ["Ga", 0.6667, 0.3333, 0.4971], ["Ga", 0.8333, 0.6667, 0.4971], ["Ga", 0.8333, 0.1667, 0.4971], ["N", 0.1667, 0.6667, 0.4832], ["N", 0.3333, 1.0, 0.4832], ["N", 0.1667, 0.1667, 0.4832], ["N", 0.3333, 0.5, 0.4832], ["N", 0.5, 0.8333, 0.4832], ["N", 0.5, 0.3333, 0.4832], ["N", 0.6667, 0.6667, 0.4832], ["N", 0.8333, 1.0, 0.4832], ["N", 0.6667, 0.1667, 0.4832], ["N", 0.8333, 0.5, 0.4832], ["N", 0.0, 0.8333, 0.4832], ["N", 1.0, 0.3333, 0.4832], ["Ga", 0.1667, 0.6667, 0.4407], ["Ga", 0.3333, 1.0, 0.4407], ["Ga", 0.1667, 0.1667, 0.4407], ["Ga", 0.3333, 0.5, 0.4407], ["Ga", 0.5, 0.8333, 0.4407], ["Ga", 0.5, 0.3333, 0.4407], ["Ga", 0.6667, 0.6667, 0.4407], ["Ga", 0.8333, 1.0, 0.4407], ["Ga", 0.6667, 0.1667, 0.4407], ["Ga", 0.8333, 0.5, 0.4407], ["Ga", 0.0, 0.8333, 0.4407], ["Ga", 1.0, 0.3333, 0.4407], ["N", 0.0, 0.5, 0.4268], ["N", 0.1667, 0.8333, 0.4268], ["N", 0.0, 0.0, 0.4268], ["N", 0.1667, 0.3333, 0.4268], ["N", 0.3333, 0.6667, 0.4268], ["N", 0.3333, 0.1667, 0.4268], ["N", 0.5, 0.5, 0.4268], ["N", 0.6667, 0.8333, 0.4268], ["N", 0.5, 0.0, 0.4268], ["N", 0.6667, 0.3333, 0.4268], ["N", 0.8333, 0.6667, 0.4268], ["N", 0.8333, 0.1667, 0.4268], ["Ga", 0.0, 0.5, 0.3842], ["Ga", 0.1667, 0.8333, 0.3842], ["Ga", 0.0, 0.0, 0.3842], ["Ga", 0.1667, 0.3333, 0.3842], ["Ga", 0.3333, 0.6667, 0.3842], ["Ga", 0.3333, 0.1667, 0.3842], ["Ga", 0.5, 0.5, 0.3842], ["Ga", 0.6667, 0.8333, 0.3842], ["Ga", 0.5, 0.0, 0.3842], ["Ga", 0.6667, 0.3333, 0.3842], ["Ga", 0.8333, 0.6667, 0.3842], ["Ga", 0.8333, 0.1667, 0.3842], ["N", 0.1667, 0.6667, 0.3703], ["N", 0.3333, 1.0, 0.3703], ["N", 0.1667, 0.1667, 0.3703], ["N", 0.3333, 0.5, 0.3703], ["N", 0.5, 0.8333, 0.3703], ["N", 0.5, 0.3333, 0.3703], ["N", 0.6667, 0.6667, 0.3703], ["N", 0.8333, 1.0, 0.3703], ["N", 0.6667, 0.1667, 0.3703], ["N", 0.8333, 0.5, 0.3703], ["N", 0.0, 0.8333, 0.3703], ["N", 1.0, 0.3333, 0.3703], ["H", 0.3333, 1.0, 0.3481], ["H", 0.1667, 0.1667, 0.3481], ["H", 0.3333, 0.5, 0.3481], ["H", 0.5, 0.8333, 0.3481], ["H", 0.6667, 0.6667, 0.3481], ["H", 0.6667, 0.1667, 0.3481], ["H", 0.8333, 0.5, 0.3481], ["H", 0.0, 0.8333, 0.3481], ["H", 1.0, 0.3333, 0.3481], ["Ga", 0.9928, 0.4973, 0.9986], ["Ga", 0.1574, 0.8282, 0.9999], ["Ga", 0.9897, 0.9906, 0.0001], ["Ga", 0.1624, 0.333, 0.0017], ["Ga", 0.3268, 0.6648, 0.0012], ["Ga", 0.323, 0.1603, 0.0007], ["Ga", 0.4946, 0.4987, 0.9982], ["Ga", 0.6627, 0.8331, 0.9998], ["Ga", 0.4928, 0.9976, 0.0003], ["Ga", 0.6534, 0.33, 0.9991], ["Ga", 0.8319, 0.6624, 0.001], ["Ga", 0.8332, 0.1689, 0.9999], ["N", 0.1602, 0.6639, 0.0144], ["N", 0.3267, 0.997, 0.0145], ["N", 0.1582, 0.1632, 0.0139], ["N", 0.3307, 0.4994, 0.0143], ["N", 0.4961, 0.8316, 0.014], ["N", 0.4904, 0.3305, 0.0132], ["N", 0.6617, 0.6647, 0.0126], ["N", 0.8266, 0.9991, 0.0138], ["N", 0.6623, 0.167, 0.0122], ["N", 0.8225, 0.4884, 0.0137], ["N", 0.9963, 0.8318, 0.0158], ["N", 0.9971, 0.3331, 0.015], ["Ga", 0.1654, 0.6663, 0.0565], ["Ga", 0.3321, 0.9992, 0.0566], ["Ga", 0.1652, 0.1659, 0.0565], ["Ga", 0.3335, 0.5, 0.0566], ["Ga", 0.4999, 0.8332, 0.0565], ["Ga", 0.4991, 0.3333, 0.0562], ["Ga", 0.6662, 0.6665, 0.0559], ["Ga", 0.8329, 0.0001, 0.0563], ["Ga", 0.6666, 0.1673, 0.0559], ["Ga", 0.8324, 0.4981, 0.0562], ["Ga", 0.0003, 0.8336, 0.0571], ["Ga", 0.9997, 0.3338, 0.0567], ["N", 0.0, 0.5, 0.0704], ["N", 0.1667, 0.8333, 0.0704], ["N", 0.0, 0.0, 0.0704], ["N", 0.1667, 0.3333, 0.0704], ["N", 0.3333, 0.6667, 0.0704], ["N", 0.3333, 0.1667, 0.0704], ["N", 0.5, 0.5, 0.0704], ["N", 0.6667, 0.8333, 0.0704], ["N", 0.5, 0.0, 0.0704], ["N", 0.6667, 0.3333, 0.0704], ["N", 0.8333, 0.6667, 0.0704], ["N", 0.8333, 0.1667, 0.0704], ["Ga", 0.0, 0.5, 0.1129], ["Ga", 0.1667, 0.8333, 0.1129], ["Ga", 0.0, 0.0, 0.1129], ["Ga", 0.1667, 0.3333, 0.1129], ["Ga", 0.3333, 0.6667, 0.1129], ["Ga", 0.3333, 0.1667, 0.1129], ["Ga", 0.5, 0.5, 0.1129], ["Ga", 0.6667, 0.8333, 0.1129], ["Ga", 0.5, 0.0, 0.1129], ["Ga", 0.6667, 0.3333, 0.1129], ["Ga", 0.8333, 0.6667, 0.1129], ["Ga", 0.8333, 0.1667, 0.1129], ["N", 0.1667, 0.6667, 0.1269], ["N", 0.3333, 1.0, 0.1269], ["N", 0.1667, 0.1667, 0.1269], ["N", 0.3333, 0.5, 0.1269], ["N", 0.5, 0.8333, 0.1269], ["N", 0.5, 0.3333, 0.1269], ["N", 0.6667, 0.6667, 0.1269], ["N", 0.8333, 1.0, 0.1269], ["N", 0.6667, 0.1667, 0.1269], ["N", 0.8333, 0.5, 0.1269], ["N", 0.0, 0.8333, 0.1269], ["N", 1.0, 0.3333, 0.1269], ["Ga", 0.1667, 0.6667, 0.1694], ["Ga", 0.3333, 1.0, 0.1694], ["Ga", 0.1667, 0.1667, 0.1694], ["Ga", 0.3333, 0.5, 0.1694], ["Ga", 0.5, 0.8333, 0.1694], ["Ga", 0.5, 0.3333, 0.1694], ["Ga", 0.6667, 0.6667, 0.1694], ["Ga", 0.8333, 1.0, 0.1694], ["Ga", 0.6667, 0.1667, 0.1694], ["Ga", 0.8333, 0.5, 0.1694], ["Ga", 0.0, 0.8333, 0.1694], ["Ga", 1.0, 0.3333, 0.1694], ["N", 0.0, 0.5, 0.1833], ["N", 0.1667, 0.8333, 0.1833], ["N", 0.0, 0.0, 0.1833], ["N", 0.1667, 0.3333, 0.1833], ["N", 0.3333, 0.6667, 0.1833], ["N", 0.3333, 0.1667, 0.1833], ["N", 0.5, 0.5, 0.1833], ["N", 0.6667, 0.8333, 0.1833], ["N", 0.5, 0.0, 0.1833], ["N", 0.6667, 0.3333, 0.1833], ["N", 0.8333, 0.6667, 0.1833], ["N", 0.8333, 0.1667, 0.1833], ["Ga", 0.0, 0.5, 0.2259], ["Ga", 0.1667, 0.8333, 0.2259], ["Ga", 0.0, 0.0, 0.2259], ["Ga", 0.1667, 0.3333, 0.2259], ["Ga", 0.3333, 0.6667, 0.2259], ["Ga", 0.3333, 0.1667, 0.2259], ["Ga", 0.5, 0.5, 0.2259], ["Ga", 0.6667, 0.8333, 0.2259], ["Ga", 0.5, 0.0, 0.2259], ["Ga", 0.6667, 0.3333, 0.2259], ["Ga", 0.8333, 0.6667, 0.2259], ["Ga", 0.8333, 0.1667, 0.2259], ["N", 0.1667, 0.6667, 0.2398], ["N", 0.3333, 1.0, 0.2398], ["N", 0.1667, 0.1667, 0.2398], ["N", 0.3333, 0.5, 0.2398], ["N", 0.5, 0.8333, 0.2398], ["N", 0.5, 0.3333, 0.2398], ["N", 0.6667, 0.6667, 0.2398], ["N", 0.8333, 1.0, 0.2398], ["N", 0.6667, 0.1667, 0.2398], ["N", 0.8333, 0.5, 0.2398], ["N", 0.0, 0.8333, 0.2398], ["N", 1.0, 0.3333, 0.2398], ["H", 0.3333, 1.0, 0.262], ["H", 0.1667, 0.1667, 0.262], ["H", 0.3333, 0.5, 0.262], ["H", 0.5, 0.8333, 0.262], ["H", 0.6667, 0.6667, 0.262], ["H", 0.6667, 0.1667, 0.262], ["H", 0.8333, 0.5, 0.262], ["H", 0.0, 0.8333, 0.262], ["H", 1.0, 0.3333, 0.262], ["O", 0.9037, 0.879, 0.8617], ["Al", 0.1042, 0.8145, 0.8208], ["Al", 0.509, 0.9997, 0.8901], ["Al", 0.0399, 0.2168, 0.6738], ["O", 0.4807, 0.9787, 0.8518], ["O", 0.351, 0.1896, 0.8127], ["Si", 0.5229, 0.4019, 0.9333], ["Al", 0.2238, 0.2087, 0.8331], ["Al", 0.2086, 0.0804, 0.6742], ["O", 0.3736, 0.0442, 0.7637], ["O", 0.5253, 0.469, 0.8327], ["O", 0.0341, 0.8982, 0.8012], ["O", 0.6686, 0.5202, 0.7014], ["O", 0.0695, 0.3653, 0.6941], ["Al", 0.0409, 0.9873, 0.8854], ["Al", 0.1574, 0.4806, 0.7255], ["Al", 0.73, 0.2319, 0.789], ["O", 0.8331, 0.7748, 0.9213], ["N", 0.4754, 0.9895, 0.9594], ["Al", 0.3061, 0.9829, 0.9447], ["Si", 0.0108, 0.3408, 0.9472], ["O", 0.4903, 0.2197, 0.8589], ["Al", 0.6931, 0.0221, 0.666], ["N", 0.7473, 0.0908, 0.8063], ["O", 0.3559, 0.3191, 0.7645], ["O", 0.2973, 0.5145, 0.9109], ["N", 0.1588, 0.8198, 0.958], ["O", 0.8566, 0.0238, 0.9074], ["Al", 0.895, 0.4355, 0.8592], ["Al", 0.0529, 0.5134, 0.7909], ["N", 0.914, 0.5835, 0.8871], ["Al", 0.9668, 0.9908, 0.7284], ["Si", 0.5259, 0.1927, 0.6649], ["Al", 0.4251, 0.0902, 0.8301], ["N", 0.1319, 0.0521, 0.7503], ["Al", 0.1355, 0.1439, 0.9476], ["Al", 0.0036, 0.7958, 0.6647], ["N", 0.542, 0.1998, 0.7004], ["N", 0.4619, 0.4817, 0.9567], ["O", 0.7213, 0.1511, 0.7543], ["N", 0.1679, 0.3357, 0.9575], ["O", 0.0406, 0.4799, 0.8361], ["O", 0.8818, 0.6207, 0.7462], ["O", 0.3312, 0.5877, 0.7455], ["Al", 0.4979, 0.6895, 0.6651], ["N", 0.6385, 0.6578, 0.8768], ["O", 0.4108, 0.8079, 0.7909], ["Al", 0.1608, 0.661, 0.9457], ["O", 0.1436, 0.7679, 0.651], ["O", 0.6982, 0.0002, 0.7039], ["O", 0.1342, 0.7933, 0.8566], ["Al", 0.4443, 0.2252, 0.776], ["Si", 0.6038, 0.5982, 0.808], ["Al", 0.8154, 0.6721, 0.7167], ["Al", 0.5283, 0.348, 0.7166], ["N", 0.3213, 0.6548, 0.6522], ["N", 0.0557, 0.972, 0.6514], ["Al", 0.2954, 0.443, 0.7706], ["O", 0.1906, 0.8107, 0.7454], ["Si", 0.0476, 0.0317, 0.7838], ["Al", 0.7674, 0.4826, 0.7679], ["N", 0.4029, 0.0658, 0.9103], ["Si", 0.7686, 0.0921, 0.8413], ["N", 0.3379, 0.6644, 0.8524], ["Al", 0.3628, 0.1748, 0.8867], ["N", 0.6409, 0.8531, 0.6502], ["O", 0.5663, 0.2935, 0.9553], ["O", 0.0662, 0.5294, 0.7507], ["O", 0.1911, 0.2985, 0.6504], ["O", 0.8292, 0.3633, 0.7064], ["O", 0.7063, 0.9396, 0.8566], ["Al", 0.6734, 0.5202, 0.6629], ["O", 0.0086, 0.3162, 0.9119], ["O", 0.699, 0.5516, 0.792], ["N", 0.5108, 0.5221, 0.652], ["O", 0.0913, 0.1555, 0.8073], ["O", 0.6209, 0.8562, 0.7522], ["O", 0.4791, 0.5921, 0.7878], ["Al", 0.4938, 0.8391, 0.946], ["O", 0.8776, 0.6588, 0.9646], ["N", 0.6118, 0.3309, 0.7517], ["O", 0.6701, 0.4793, 0.9184], ["O", 0.8712, 0.2034, 0.9602], ["Al", 0.6843, 0.2392, 0.7256], ["O", 0.8339, 0.6603, 0.6491], ["O", 0.2039, 0.0891, 0.863], ["O", 0.1336, 0.1487, 0.909], ["Al", 0.5972, 0.3535, 0.8335], ["O", 0.198, 0.4738, 0.7982], ["Si", 0.3233, 0.5016, 0.9471], ["O", 0.1575, 0.6263, 0.7005], ["Al", 0.7464, 0.0176, 0.7706], ["O", 0.0653, 0.1203, 0.7014], ["Al", 0.4693, 0.4932, 0.869], ["Al", 0.8157, 0.9115, 0.9363], ["Al", 0.219, 0.3292, 0.8955], ["Al", 0.3284, 0.677, 0.891], ["O", 0.1845, 0.6928, 0.906], ["Al", 0.244, 0.9833, 0.7353], ["Al", 0.9834, 0.8081, 0.9445], ["O", 0.7649, 0.4396, 0.8407], ["Si", 0.174, 0.6427, 0.6649], ["Al", 0.9207, 0.3599, 0.6772], ["N", 0.0294, 0.492, 0.9587], ["N", 0.9818, 0.9774, 0.9589], ["Si", 0.0684, 0.7263, 0.8874], ["O", 0.02, 0.5034, 0.6517], ["N", 0.2575, 0.3697, 0.856], ["O", 0.6575, 0.8574, 0.9577], ["N", 0.8101, 0.8326, 0.7177], ["Al", 0.7707, 0.6248, 0.8978], ["O", 0.2783, 0.122, 0.9601], ["O", 0.4692, 0.8337, 0.9069], ["Al", 0.2233, 0.2381, 0.7328], ["O", 0.5561, 0.069, 0.6511], ["Si", 0.6654, 0.8472, 0.7158], ["O", 0.5301, 0.7145, 0.7027], ["O", 0.0795, 0.8657, 0.9058], ["N", 0.8677, 0.1864, 0.6562], ["O", 0.9756, 0.7179, 0.6991], ["N", 0.3749, 0.1907, 0.6519], ["O", 0.8595, 0.409, 0.7868], ["Al", 0.3823, 0.8171, 0.8305], ["Al", 0.0508, 0.6578, 0.7287], ["N", 0.4064, 0.3491, 0.9024], ["O", 0.2989, 0.9233, 0.8159], ["Al", 0.2066, 0.4913, 0.8369], ["Si", 0.7347, 0.8038, 0.8561], ["O", 0.5746, 0.2174, 0.8062], ["O", 0.6665, 0.1231, 0.9107], ["O", 0.691, 0.7527, 0.8217], ["O", 0.1516, 0.3372, 0.7459], ["Al", 0.843, 0.1697, 0.8997], ["Al", 0.2826, 0.8541, 0.7786], ["Al", 0.5636, 0.1509, 0.9362], ["N", 0.3354, 0.6609, 0.9582], ["Al", 0.3631, 0.3552, 0.666], ["O", 0.1222, 0.698, 0.7976], ["O", 0.9031, 0.0129, 0.7658], ["N", 0.3526, 0.3111, 0.704], ["Al", 0.4618, 0.7179, 0.7663], ["N", 0.8345, 0.2288, 0.863], ["O", 0.2283, 0.9779, 0.6987], ["O", 0.657, 0.3515, 0.6499]]}, "structure_after_r2scan": {"lattice_angstrom": [[9.567, 5.524, 0.0], [-9.567, 5.524, 0.0], [0.0, 0.0, 45.989]], "sites_fractional": [["Ga", 0.004, 0.4998, 0.6094], ["Ga", 0.1683, 0.8289, 0.61], ["Ga", 0.0089, 0.9948, 0.6128], ["Ga", 0.1739, 0.3309, 0.6094], ["Ga", 0.3347, 0.6673, 0.611], ["Ga", 0.3378, 0.168, 0.6109], ["Ga", 0.5033, 0.506, 0.6098], ["Ga", 0.6712, 0.84, 0.6116], ["Ga", 0.5078, 0.0023, 0.6106], ["Ga", 0.6678, 0.3342, 0.6082], ["Ga", 0.8343, 0.6674, 0.6076], ["Ga", 0.8456, 0.1708, 0.6132], ["N", 0.1681, 0.6645, 0.5956], ["N", 0.3369, 0.9984, 0.5979], ["N", 0.171, 0.164, 0.596], ["N", 0.3352, 0.5005, 0.5959], ["N", 0.4994, 0.8348, 0.5956], ["N", 0.5028, 0.3365, 0.5954], ["N", 0.6699, 0.6715, 0.5957], ["N", 0.8441, 0.0043, 0.5976], ["N", 0.676, 0.1697, 0.5969], ["N", 0.8367, 0.4988, 0.5962], ["N", 0.0035, 0.8285, 0.5952], ["N", 0.0074, 0.3349, 0.597], ["Ga", 0.1675, 0.6667, 0.5535], ["Ga", 0.3339, 0.9997, 0.5543], ["Ga", 0.1667, 0.1655, 0.554], ["Ga", 0.3335, 0.5003, 0.5537], ["Ga", 0.4997, 0.8334, 0.5539], ["Ga", 0.4996, 0.3339, 0.5535], ["Ga", 0.6665, 0.6679, 0.5536], ["Ga", 0.8352, 0.0006, 0.555], ["Ga", 0.6684, 0.1666, 0.554], ["Ga", 0.834, 0.5, 0.5533], ["Ga", 0.0008, 0.8336, 0.5534], ["Ga", 0.0006, 0.3327, 0.554], ["N", 0.0, 0.5, 0.5397], ["N", 0.1667, 0.8333, 0.5397], ["N", 0.0, 0.0, 0.5397], ["N", 0.1667, 0.3333, 0.5397], ["N", 0.3333, 0.6667, 0.5397], ["N", 0.3333, 0.1667, 0.5397], ["N", 0.5, 0.5, 0.5397], ["N", 0.6667, 0.8333, 0.5397], ["N", 0.5, 0.0, 0.5397], ["N", 0.6667, 0.3333, 0.5397], ["N", 0.8333, 0.6667, 0.5397], ["N", 0.8333, 0.1667, 0.5397], ["Ga", 0.0, 0.5, 0.4971], ["Ga", 0.1667, 0.8333, 0.4971], ["Ga", 0.0, 0.0, 0.4971], ["Ga", 0.1667, 0.3333, 0.4971], ["Ga", 0.3333, 0.6667, 0.4971], ["Ga", 0.3333, 0.1667, 0.4971], ["Ga", 0.5, 0.5, 0.4971], ["Ga", 0.6667, 0.8333, 0.4971], ["Ga", 0.5, 0.0, 0.4971], ["Ga", 0.6667, 0.3333, 0.4971], ["Ga", 0.8333, 0.6667, 0.4971], ["Ga", 0.8333, 0.1667, 0.4971], ["N", 0.1667, 0.6667, 0.4832], ["N", 0.3333, 1.0, 0.4832], ["N", 0.1667, 0.1667, 0.4832], ["N", 0.3333, 0.5, 0.4832], ["N", 0.5, 0.8333, 0.4832], ["N", 0.5, 0.3333, 0.4832], ["N", 0.6667, 0.6667, 0.4832], ["N", 0.8333, 1.0, 0.4832], ["N", 0.6667, 0.1667, 0.4832], ["N", 0.8333, 0.5, 0.4832], ["N", 0.0, 0.8333, 0.4832], ["N", 1.0, 0.3333, 0.4832], ["Ga", 0.1667, 0.6667, 0.4407], ["Ga", 0.3333, 1.0, 0.4407], ["Ga", 0.1667, 0.1667, 0.4407], ["Ga", 0.3333, 0.5, 0.4407], ["Ga", 0.5, 0.8333, 0.4407], ["Ga", 0.5, 0.3333, 0.4407], ["Ga", 0.6667, 0.6667, 0.4407], ["Ga", 0.8333, 1.0, 0.4407], ["Ga", 0.6667, 0.1667, 0.4407], ["Ga", 0.8333, 0.5, 0.4407], ["Ga", 0.0, 0.8333, 0.4407], ["Ga", 1.0, 0.3333, 0.4407], ["N", 0.0, 0.5, 0.4268], ["N", 0.1667, 0.8333, 0.4268], ["N", 0.0, 0.0, 0.4268], ["N", 0.1667, 0.3333, 0.4268], ["N", 0.3333, 0.6667, 0.4268], ["N", 0.3333, 0.1667, 0.4268], ["N", 0.5, 0.5, 0.4268], ["N", 0.6667, 0.8333, 0.4268], ["N", 0.5, 0.0, 0.4268], ["N", 0.6667, 0.3333, 0.4268], ["N", 0.8333, 0.6667, 0.4268], ["N", 0.8333, 0.1667, 0.4268], ["Ga", 0.0, 0.5, 0.3842], ["Ga", 0.1667, 0.8333, 0.3842], ["Ga", 0.0, 0.0, 0.3842], ["Ga", 0.1667, 0.3333, 0.3842], ["Ga", 0.3333, 0.6667, 0.3842], ["Ga", 0.3333, 0.1667, 0.3842], ["Ga", 0.5, 0.5, 0.3842], ["Ga", 0.6667, 0.8333, 0.3842], ["Ga", 0.5, 0.0, 0.3842], ["Ga", 0.6667, 0.3333, 0.3842], ["Ga", 0.8333, 0.6667, 0.3842], ["Ga", 0.8333, 0.1667, 0.3842], ["N", 0.1667, 0.6667, 0.3703], ["N", 0.3333, 1.0, 0.3703], ["N", 0.1667, 0.1667, 0.3703], ["N", 0.3333, 0.5, 0.3703], ["N", 0.5, 0.8333, 0.3703], ["N", 0.5, 0.3333, 0.3703], ["N", 0.6667, 0.6667, 0.3703], ["N", 0.8333, 1.0, 0.3703], ["N", 0.6667, 0.1667, 0.3703], ["N", 0.8333, 0.5, 0.3703], ["N", 0.0, 0.8333, 0.3703], ["N", 1.0, 0.3333, 0.3703], ["H", 0.3333, 1.0, 0.3481], ["H", 0.1667, 0.1667, 0.3481], ["H", 0.3333, 0.5, 0.3481], ["H", 0.5, 0.8333, 0.3481], ["H", 0.6667, 0.6667, 0.3481], ["H", 0.6667, 0.1667, 0.3481], ["H", 0.8333, 0.5, 0.3481], ["H", 0.0, 0.8333, 0.3481], ["H", 1.0, 0.3333, 0.3481], ["Ga", 0.995, 0.4994, 0.9982], ["Ga", 0.1597, 0.8306, 0.9998], ["Ga", 0.9912, 0.9924, 0.0001], ["Ga", 0.1649, 0.3358, 0.0016], ["Ga", 0.3291, 0.6673, 0.0011], ["Ga", 0.3251, 0.1626, 0.0008], ["Ga", 0.4967, 0.5011, 0.9982], ["Ga", 0.6647, 0.8358, 0.9996], ["Ga", 0.4948, 0.0003, 0.0001], ["Ga", 0.6549, 0.3321, 0.9985], ["Ga", 0.8344, 0.6642, 0.0007], ["Ga", 0.8357, 0.1714, 0.9997], ["N", 0.1621, 0.6657, 0.0142], ["N", 0.3287, 0.9993, 0.0145], ["N", 0.16, 0.1655, 0.0138], ["N", 0.3327, 0.5019, 0.0142], ["N", 0.4982, 0.834, 0.0139], ["N", 0.4923, 0.3328, 0.0132], ["N", 0.6643, 0.6675, 0.0124], ["N", 0.8284, 0.0014, 0.0137], ["N", 0.6648, 0.1695, 0.012], ["N", 0.8246, 0.4903, 0.0136], ["N", 0.9983, 0.8336, 0.0157], ["N", 0.9993, 0.3354, 0.0148], ["Ga", 0.1655, 0.6664, 0.0564], ["Ga", 0.3322, 0.9993, 0.0566], ["Ga", 0.1654, 0.1662, 0.0564], ["Ga", 0.3336, 0.5003, 0.0566], ["Ga", 0.5, 0.8335, 0.0564], ["Ga", 0.4993, 0.3336, 0.0562], ["Ga", 0.6665, 0.6669, 0.0557], ["Ga", 0.8329, 0.0004, 0.0563], ["Ga", 0.6669, 0.1677, 0.0557], ["Ga", 0.8325, 0.4982, 0.056], ["Ga", 0.0005, 0.8337, 0.057], ["Ga", 0.0, 0.3342, 0.0566], ["N", 0.0, 0.5, 0.0704], ["N", 0.1667, 0.8333, 0.0704], ["N", 0.0, 0.0, 0.0704], ["N", 0.1667, 0.3333, 0.0704], ["N", 0.3333, 0.6667, 0.0704], ["N", 0.3333, 0.1667, 0.0704], ["N", 0.5, 0.5, 0.0704], ["N", 0.6667, 0.8333, 0.0704], ["N", 0.5, 0.0, 0.0704], ["N", 0.6667, 0.3333, 0.0704], ["N", 0.8333, 0.6667, 0.0704], ["N", 0.8333, 0.1667, 0.0704], ["Ga", 0.0, 0.5, 0.1129], ["Ga", 0.1667, 0.8333, 0.1129], ["Ga", 0.0, 0.0, 0.1129], ["Ga", 0.1667, 0.3333, 0.1129], ["Ga", 0.3333, 0.6667, 0.1129], ["Ga", 0.3333, 0.1667, 0.1129], ["Ga", 0.5, 0.5, 0.1129], ["Ga", 0.6667, 0.8333, 0.1129], ["Ga", 0.5, 0.0, 0.1129], ["Ga", 0.6667, 0.3333, 0.1129], ["Ga", 0.8333, 0.6667, 0.1129], ["Ga", 0.8333, 0.1667, 0.1129], ["N", 0.1667, 0.6667, 0.1269], ["N", 0.3333, 1.0, 0.1269], ["N", 0.1667, 0.1667, 0.1269], ["N", 0.3333, 0.5, 0.1269], ["N", 0.5, 0.8333, 0.1269], ["N", 0.5, 0.3333, 0.1269], ["N", 0.6667, 0.6667, 0.1269], ["N", 0.8333, 1.0, 0.1269], ["N", 0.6667, 0.1667, 0.1269], ["N", 0.8333, 0.5, 0.1269], ["N", 0.0, 0.8333, 0.1269], ["N", 1.0, 0.3333, 0.1269], ["Ga", 0.1667, 0.6667, 0.1694], ["Ga", 0.3333, 1.0, 0.1694], ["Ga", 0.1667, 0.1667, 0.1694], ["Ga", 0.3333, 0.5, 0.1694], ["Ga", 0.5, 0.8333, 0.1694], ["Ga", 0.5, 0.3333, 0.1694], ["Ga", 0.6667, 0.6667, 0.1694], ["Ga", 0.8333, 1.0, 0.1694], ["Ga", 0.6667, 0.1667, 0.1694], ["Ga", 0.8333, 0.5, 0.1694], ["Ga", 0.0, 0.8333, 0.1694], ["Ga", 1.0, 0.3333, 0.1694], ["N", 0.0, 0.5, 0.1833], ["N", 0.1667, 0.8333, 0.1833], ["N", 0.0, 0.0, 0.1833], ["N", 0.1667, 0.3333, 0.1833], ["N", 0.3333, 0.6667, 0.1833], ["N", 0.3333, 0.1667, 0.1833], ["N", 0.5, 0.5, 0.1833], ["N", 0.6667, 0.8333, 0.1833], ["N", 0.5, 0.0, 0.1833], ["N", 0.6667, 0.3333, 0.1833], ["N", 0.8333, 0.6667, 0.1833], ["N", 0.8333, 0.1667, 0.1833], ["Ga", 0.0, 0.5, 0.2259], ["Ga", 0.1667, 0.8333, 0.2259], ["Ga", 0.0, 0.0, 0.2259], ["Ga", 0.1667, 0.3333, 0.2259], ["Ga", 0.3333, 0.6667, 0.2259], ["Ga", 0.3333, 0.1667, 0.2259], ["Ga", 0.5, 0.5, 0.2259], ["Ga", 0.6667, 0.8333, 0.2259], ["Ga", 0.5, 0.0, 0.2259], ["Ga", 0.6667, 0.3333, 0.2259], ["Ga", 0.8333, 0.6667, 0.2259], ["Ga", 0.8333, 0.1667, 0.2259], ["N", 0.1667, 0.6667, 0.2398], ["N", 0.3333, 1.0, 0.2398], ["N", 0.1667, 0.1667, 0.2398], ["N", 0.3333, 0.5, 0.2398], ["N", 0.5, 0.8333, 0.2398], ["N", 0.5, 0.3333, 0.2398], ["N", 0.6667, 0.6667, 0.2398], ["N", 0.8333, 1.0, 0.2398], ["N", 0.6667, 0.1667, 0.2398], ["N", 0.8333, 0.5, 0.2398], ["N", 0.0, 0.8333, 0.2398], ["N", 1.0, 0.3333, 0.2398], ["H", 0.3333, 1.0, 0.262], ["H", 0.1667, 0.1667, 0.262], ["H", 0.3333, 0.5, 0.262], ["H", 0.5, 0.8333, 0.262], ["H", 0.6667, 0.6667, 0.262], ["H", 0.6667, 0.1667, 0.262], ["H", 0.8333, 0.5, 0.262], ["H", 0.0, 0.8333, 0.262], ["H", 1.0, 0.3333, 0.262], ["O", 0.9, 0.8777, 0.8619], ["Al", 0.1015, 0.8196, 0.8211], ["Al", 0.5099, 0.0044, 0.8899], ["Al", 0.0367, 0.2195, 0.6737], ["O", 0.4794, 0.9841, 0.8517], ["O", 0.3462, 0.1923, 0.8127], ["Si", 0.5232, 0.4053, 0.9328], ["Al", 0.2195, 0.2118, 0.8334], ["Al", 0.1967, 0.0759, 0.6741], ["O", 0.3681, 0.0461, 0.7636], ["O", 0.518, 0.4708, 0.8334], ["O", 0.0309, 0.9016, 0.8009], ["O", 0.6662, 0.5226, 0.7016], ["O", 0.0644, 0.3651, 0.6945], ["Al", 0.0346, 0.9904, 0.8859], ["Al", 0.1515, 0.4806, 0.7262], ["Al", 0.7256, 0.2323, 0.7894], ["O", 0.8316, 0.7764, 0.9218], ["N", 0.4774, 0.9933, 0.9592], ["Al", 0.3086, 0.987, 0.9445], ["Si", 0.0148, 0.3434, 0.9469], ["O", 0.4841, 0.2237, 0.8589], ["Al", 0.6892, 0.0225, 0.6663], ["N", 0.7418, 0.0902, 0.8064], ["O", 0.3526, 0.3226, 0.7649], ["O", 0.2985, 0.5201, 0.911], ["N", 0.1613, 0.8231, 0.9579], ["O", 0.8649, 0.0269, 0.9064], ["Al", 0.8926, 0.4406, 0.8597], ["Al", 0.0481, 0.5164, 0.7916], ["N", 0.9142, 0.5885, 0.8875], ["Al", 0.9644, 0.995, 0.7281], ["Si", 0.5185, 0.1912, 0.6655], ["Al", 0.4206, 0.0946, 0.8303], ["N", 0.1287, 0.0561, 0.75], ["Al", 0.1388, 0.1468, 0.9478], ["Al", 0.9985, 0.7914, 0.6648], ["N", 0.5367, 0.2013, 0.7008], ["N", 0.4656, 0.4871, 0.9566], ["O", 0.7158, 0.1519, 0.7546], ["N", 0.172, 0.3401, 0.9574], ["O", 0.0375, 0.4851, 0.8365], ["O", 0.8766, 0.622, 0.7469], ["O", 0.3265, 0.5883, 0.7457], ["Al", 0.4954, 0.6896, 0.6653], ["N", 0.6353, 0.6591, 0.8774], ["O", 0.4061, 0.8101, 0.7909], ["Al", 0.1623, 0.6642, 0.9454], ["O", 0.1392, 0.7647, 0.6509], ["O", 0.6931, 0.9997, 0.704], ["O", 0.1335, 0.7982, 0.8568], ["Al", 0.4408, 0.2278, 0.7763], ["Si", 0.5974, 0.5986, 0.8087], ["Al", 0.8118, 0.6736, 0.7172], ["Al", 0.5256, 0.3521, 0.7171], ["N", 0.3185, 0.6541, 0.6523], ["N", 0.0494, 0.9653, 0.6507], ["Al", 0.29, 0.4445, 0.7711], ["O", 0.1859, 0.8123, 0.7454], ["Si", 0.0448, 0.0358, 0.7836], ["Al", 0.7622, 0.4835, 0.7687], ["N", 0.4051, 0.0709, 0.9103], ["Si", 0.7649, 0.0931, 0.8414], ["N", 0.3369, 0.6691, 0.8521], ["Al", 0.3584, 0.1775, 0.887], ["N", 0.6392, 0.854, 0.6503], ["O", 0.5695, 0.2973, 0.9553], ["O", 0.0604, 0.53, 0.7511], ["O", 0.1873, 0.2993, 0.6503], ["O", 0.8239, 0.3632, 0.7065], ["O", 0.7044, 0.9415, 0.8571], ["Al", 0.6698, 0.5192, 0.6632], ["O", 0.0146, 0.3173, 0.9114], ["O", 0.69, 0.5465, 0.7932], ["N", 0.508, 0.5222, 0.6519], ["O", 0.0881, 0.1592, 0.8072], ["O", 0.617, 0.8567, 0.7523], ["O", 0.4754, 0.5944, 0.788], ["Al", 0.4959, 0.8433, 0.9456], ["O", 0.8807, 0.6606, 0.9643], ["N", 0.6075, 0.333, 0.7519], ["O", 0.6697, 0.4795, 0.9177], ["O", 0.8767, 0.2052, 0.9599], ["Al", 0.6789, 0.2408, 0.7261], ["O", 0.8303, 0.6563, 0.6489], ["O", 0.1984, 0.0914, 0.8631], ["O", 0.1362, 0.1519, 0.9095], ["Al", 0.593, 0.3574, 0.8335], ["O", 0.1928, 0.4759, 0.7986], ["Si", 0.327, 0.5068, 0.9469], ["O", 0.1521, 0.6252, 0.7007], ["Al", 0.7419, 0.0189, 0.7706], ["O", 0.0644, 0.1193, 0.6999], ["Al", 0.4655, 0.4944, 0.8699], ["Al", 0.818, 0.9159, 0.9361], ["Al", 0.2124, 0.3318, 0.896], ["Al", 0.3292, 0.6821, 0.8907], ["O", 0.1854, 0.6971, 0.9059], ["Al", 0.2398, 0.985, 0.7352], ["Al", 0.9846, 0.8102, 0.9442], ["O", 0.759, 0.442, 0.8423], ["Si", 0.1706, 0.641, 0.6652], ["Al", 0.916, 0.3599, 0.6776], ["N", 0.031, 0.494, 0.9581], ["N", 0.9838, 0.98, 0.9588], ["Si", 0.0686, 0.7312, 0.8876], ["O", 0.0175, 0.5015, 0.6516], ["N", 0.2529, 0.3729, 0.8567], ["O", 0.66, 0.863, 0.9575], ["N", 0.8083, 0.8352, 0.7175], ["Al", 0.7695, 0.628, 0.8977], ["O", 0.2809, 0.1252, 0.9603], ["O", 0.4698, 0.8382, 0.9068], ["Al", 0.2242, 0.2433, 0.7334], ["O", 0.5504, 0.0682, 0.6514], ["Si", 0.6622, 0.8478, 0.7161], ["O", 0.5274, 0.715, 0.7029], ["O", 0.0785, 0.8701, 0.9062], ["N", 0.8642, 0.1868, 0.6561], ["O", 0.9703, 0.7155, 0.6994], ["N", 0.3674, 0.1893, 0.6524], ["O", 0.8546, 0.4102, 0.7876], ["Al", 0.3798, 0.8218, 0.8304], ["Al", 0.0458, 0.658, 0.7293], ["N", 0.4042, 0.3528, 0.9028], ["O", 0.2962, 0.9274, 0.8159], ["Al", 0.2034, 0.4955, 0.8373], ["Si", 0.731, 0.8041, 0.8565], ["O", 0.5712, 0.2201, 0.8065], ["O", 0.6691, 0.1251, 0.9107], ["O", 0.6872, 0.7537, 0.8221], ["O", 0.1467, 0.3374, 0.7462], ["Al", 0.8453, 0.1712, 0.8992], ["Al", 0.2776, 0.8567, 0.7787], ["Al", 0.5664, 0.1553, 0.936], ["N", 0.3379, 0.6653, 0.9581], ["Al", 0.3593, 0.3554, 0.6664], ["O", 0.1179, 0.7018, 0.7978], ["O", 0.9001, 0.017, 0.7655], ["N", 0.3523, 0.3191, 0.7046], ["Al", 0.457, 0.7192, 0.7665], ["N", 0.8343, 0.231, 0.8627], ["O", 0.2218, 0.9771, 0.6986], ["O", 0.6495, 0.3496, 0.6499]]}, "definitions": "The barrier for holes is the channel's valence edge less the insulator's, and that for electrons is the insulator's conduction edge less the channel's. By our own rule, the glass's valence edge passes over one filled level for every 20 anions, which in oxides usually puts it 0.2 to 0.7 eV under the highest, and with nitrogen can put it further. Its conduction edge passes over up to as many empty levels that are spread over fewer than ten atoms.", "run_times": ["r²SCAN and HSE06 on the channel's crystal (4 atoms): 11 s on 16 vCPUs (Intel Xeon).", "melt, quench and vibrations of the glass with PET-MAD, 6 runs (127 atoms): 1,505 to 2,962 s each on 4 vCPUs (AMD EPYC, Intel Xeon).", "r²SCAN relaxation of the glass in the DFT code, 6 runs (127 atoms): 155 to 329 s each on 16 vCPUs (Intel Xeon).", "levels of the glass in the DFT code, once with HSE06 and twice with dielectric-dependent PBE0, 6 runs (127 atoms): 204 to 456 s each on 16 vCPUs (Intel Xeon).", "melt and quench of the insulator on the channel with PET-MAD, 10 runs (312 atoms): 1,148 to 1,841 s each on 16 vCPUs (AMD EPYC).", "r²SCAN relaxation of the stack in the DFT code, 10 runs (402 atoms): 343 to 545 s each on 16 vCPUs (AMD EPYC, Intel Xeon)."]}